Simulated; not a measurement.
{"formula": "C14H17NO3", "space_group": "Cc", "property": "Bader charges", "method": {"name": "r²SCAN+rVV10, with Bader's analysis of the density", "program": "our DFT code", "known_error": "In our tests on over 100 crystals, our DFT code's and VASP's mean charges of an element differed by 0.01 e in the median, and by about 0.3 e at most, in perchlorates, where our DFT code's match a calculation with all the electrons."}, "notes": ["Sites are numbered by element in the order of the structure's list, and are given only where an element's atoms differ by 0.05 e or more.", "A Bader charge is not an oxidation state: in a salt it's usually smaller, and in an alloy it also counts how the atoms share the space.", "Our own script averages the atoms' charges, and gives any maximum of the density on a bond between two like atoms of a non-metal or metalloid to those atoms.", "The remaining notes are on the crystal's structure and ground state.", "In a crystal of molecules, the gap in r²SCAN+rVV10 was typically 35 to 45% narrower than by G₀W₀ in our tests."], "values": {"mean_charges_e": {"C": 0.22, "H": 0.11, "O": -1.23, "N": -1.32}, "charges_of_unlike_sites_e": {"C1": 0.58, "C2": -0.03, "C3": -0.03, "C4": -0.06, "C5": 0.56, "C6": -0.07, "C7": 0.94, "C8": 0.37, "C9": -0.04, "C10": -0.05, "C11": -0.02, "C12": 0.03, "C13": -0.05, "C14": 0.94, "H1": 0.04, "H2": 0.04, "H3": 0.51, "H4": 0.06, "H5": 0.02, "H6": 0.07, "H7": 0.06, "H8": 0.04, "H9": 0.07, "H10": 0.06, "H11": 0.05, "H12": 0.07, "H13": 0.64, "H14": 0.03, "H15": 0.12, "H16": 0.04, "H17": 0.0}, "mean_basin_volumes_Å3": {"C": 9.5, "H": 5.9, "O": 17.3, "N": 13.6}}, "structure": {"cell": {"a": 7.314, "b": 16.406, "c": 10.324, "beta": 96.04}, "sites": [["C", "4a", 0, 0.0167, 0], ["C", "4a", 0.0135, 0.3331, 0.4335], ["C", "4a", 0.0288, 0.207, 0.3127], ["C", "4a", 0.1791, 0.3118, 0.505], ["C", "4a", 0.1946, 0.1864, 0.3852], ["C", "4a", 0.2018, 0.4719, 0.8109], ["C", "4a", 0.2324, 0.4309, 0.9427], ["C", "4a", 0.2438, 0.117, 0.0379], ["C", "4a", 0.2702, 0.2397, 0.4822], ["C", "4a", 0.3676, 0.3182, 0.1634], ["C", "4a", 0.397, 0.4481, 0.0281], ["C", "4a", 0.4084, 0.0924, 0.9662], ["C", "4a", 0.44, 0.2207, 0.8365], ["C", "4a", 0.4568, 0.3984, 0.1415], ["H", "4a", 0.0814, 0.4448, 0.7563], ["H", "4a", 0.1523, 0.1564, 0.9751], ["H", "4a", 0.1769, 0.0163, 0.1595], ["H", "4a", 0.1772, 0.4627, 0.3202], ["H", "4a", 0.2373, 0.3526, 0.5815], ["H", "4a", 0.2367, 0.3277, 0.2034], ["H", "4a", 0.29, 0.1502, 0.1268], ["H", "4a", 0.3212, 0.4649, 0.7569], ["H", "4a", 0.3119, 0.205, 0.7789], ["H", "4a", 0.3361, 0.2851, 0.0724], ["H", "4a", 0.3557, 0.059, 0.8785], ["H", "4a", 0.3989, 0.2241, 0.5387], ["H", "4a", 0.4041, 0.1145, 0.4036], ["H", "4a", 0.4588, 0.2831, 0.2326], ["H", "4a", 0.4644, 0.4498, 0.4103], ["H", "4a", 0.4729, 0.3344, 0.7366], ["H", "4a", 0.4969, 0.051, 0.0278], ["O", "4a", 0.0873, 0.0793, 0.7208], ["O", "4a", 0.1123, 0.3837, 0.9752], ["O", "4a", 0.2768, 0.1157, 0.3578], ["N", "4a", 0.1395, 0.0472, 0.0748]], "relaxed_in": "r²SCAN+rVV10", "starting_structure": "a measured one from the Crystallography Open Database"}, "ground_state": {"method": "r²SCAN+rVV10", "program": "our DFT code", "energy_above_hull_meV_per_atom": 156, "magnetic_order": "none"}, "notes_on_the_results": {"notes": ["The basins leave out 3% of the cell, where the density is under 0.001 electrons per bohr³.", "The remaining notes are on the crystal's structure and ground state.", "Its volume ends 7% smaller and its cell's c ends 6% shorter than in the measured structure from which it began. The calculation leaves out thermal and zero-point expansion."]}, "run_times": {"this_property": ["Our DFT code, r²SCAN+rVV10 single point with Bader charges (70 atoms, 72 k-points): 49 s on 16 vCPUs (AMD EPYC)."]}}